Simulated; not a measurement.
{"formula": "Rb2PaCl4F2", "space_group": "C2/m", "property": "relaxed structure and formation energy", "method": {"name": "r²SCAN+rVV10", "program": "dft", "known_error": "On compounds of Pa to Cm in our tests, with or without rVV10, it missed over 50 measured formation enthalpies by 0.07 to 0.08 eV per atom and 147 volumes by 2.2% on average. Its competing phases and elements may have used any of our builds. Put on one zero, their energies agreed within 0.13 meV per atom in nine of ten, but about one magnetic run in fifty ended in another state."}, "notes": ["A learned potential took the relaxation's first steps, and DFT finished it. No distortion of lower symmetry was looked for, except any that an order of spins or orbitals brings, so the crystal may be unstable against one.", "The values with spin–orbit coupling rest on a further run, with no atom moved and the spins started along c. All the others leave it out. With Pa to Cm we haven't tested the coupling's effect on the formation energy against measurement, and it can differ much between functionals and between programs.", "The hull is built from a list of measured and predicted phases of these elements, in the same method. Most of those were relaxed by a learned potential and then loosely by DFT, which in a few left the potential's cell as it was.", "In our tests the cohesive energies of Th to Cm missed by up to 1 eV per atom.", "The formation energy is relative to bcc Rb, tetragonal Pa, Cl₂ molecules and F₂ molecules.", "Our list of phases has no other structure of this formula, so none was compared.", "Few compounds of Pa have been made, so a missing competing phase is likelier than usual.", "A partly filled 5f shell has several states in r²SCAN, and a calculation can end in one that is up to 0.1 eV per atom above the lowest, with another gap and another ranking of the magnetic orders.", "The moments on protactinium are the spins alone, without the orbital moment, which opposes the spin and is usually as large or larger. The real moments on protactinium, and their order, may be quite different, or they may vanish.", "Protactinium has no stable isotope, so this crystal is radioactive.", "With spin–orbit coupling a gap in r²SCAN+rVV10 is usually too narrow, so it needn't be nearer the real one than the gap without.", "r²SCAN+rVV10 can choose the wrong magnetic order, or give one to a crystal that really has none."], "caution": "Some of these results are doubtful; see the notes after them.", "structure": {"cell": {"a": 11.507, "b": 7.558, "c": 5.594, "beta": 100.09}, "sites": [["Rb", "4i", 0.3358, 0, 0.683], ["Pa", "2a", 0, 0, 0], ["Cl", "8j", 0.1065, 0.2595, 0.789], ["F", "4i", 0.1441, 0, 0.2916]], "relaxed_in": "r²SCAN+rVV10", "before_relaxation": {"source": "a calculated one from the Alexandria database", "space_group": "C2/m", "cell": {"a": 11.958, "b": 7.78, "c": 5.758, "beta": 100.25}, "sites": [["Rb", "4i", 0.3318, 0, 0.6781], ["Pa", "2a", 0, 0, 0], ["Cl", "8j", 0.103, 0.2538, 0.7963], ["F", "4i", 0.1404, 0, 0.2851]]}}, "values": {"formation_energy_eV_per_atom": -2.832, "energy_above_hull_meV_per_atom": 18, "cohesive_energy_eV_per_atom": 4.56, "band_gap_eV": 1.25, "gap_is_direct": true, "least_direct_gap_eV": 1.25, "density_g_per_cm3": 4.03, "volume_Å3_per_atom": 26.61, "magnetic_order": "ferromagnetic", "kind_of_order_is_decided_in_this_method": false, "net_moment_μB_per_formula_unit": 1.0, "formation_energy_with_spin_orbit_eV_per_atom": -2.832, "band_gap_with_spin_orbit_eV": 1.02, "dimensions_of_bonding": 3, "is_polar": false, "nearest_neighbours_Å": {"Pa–F": 2.11, "Pa–Cl": 2.69, "Rb–F": 2.82}, "neighbours": {"Rb": "1 F at 2.82 Å and 8 Cl at 3.37 to 3.57 Å", "Pa": "2 F at 2.11 Å (180° apart) and 4 Cl at 2.69 Å [PaF₂Cl₄ octahedron, angles 86 to 94°]", "Cl": "1 Pa at 2.69 Å and 4 Rb at 3.37 to 3.57 Å", "F": "1 Pa at 2.11 Å and 1 Rb at 2.82 Å"}, "lowest_mixture_of_other_formulas": [{"formula": "Rb2PaCl6", "space_group": "P6_3mc", "share_of_atoms": 0.538, "formation_energy_eV_per_atom": -2.368, "structure_is_by_analogy": true}, {"formula": "RbPa3F13", "space_group": "Pmc2_1", "share_of_atoms": 0.291, "formation_energy_eV_per_atom": -4.079, "structure_is_by_analogy": true}, {"formula": "RbCl", "space_group": "Pm-3m", "share_of_atoms": 0.171, "formation_energy_eV_per_atom": -2.282, "structure_is_from": "the Materials Project"}], "energy_above_that_mixture_meV_per_atom": 18}, "notes_on_the_results": {"notes": ["The lowest orders that were compared lie within 1 meV per magnetic atom of each other, so in this method the crystal would order only below about 10 K, if at all, unless other pairs of spins couple more strongly.", "The RbCl in the mixture lies 5 meV per atom below its usual form, which is in space group Fm-3m (COD 9009736).", "The magnetic order is undecided, since the lowest states are too close to rank with confidence.", "The gap depends on the order: in r²SCAN+rVV10 and on the same k-points, another state, with opposed spins and no net moment, has a gap that is 0.06 eV wider.", "The band gap is direct, at the zone-boundary point k = (0.5, 0.5, 0). Both edges of the gap belong to the majority spin. r²SCAN puts the filled 5f levels of protactinium too high and the empty ones too low, so the real gap may be much wider than r²SCAN's, as it was by 1.5 to 2 eV in our tests of three dioxides. Here k is in the reciprocal axes of the conventional cell."]}, "run_times": {"relaxation_and_ground_state": ["The learned potential PET-MAD, first guess at the structure, which DFT may not use (9 atoms): 13 s on 4 vCPUs (AMD EPYC).", "r²SCAN+rVV10 single point, 7 runs (9 atoms): from 13 s (45 k-points, light settings) to 25 s (48 k-points, spin-polarised, light settings) on 4 vCPUs (Intel Xeon), summing to 2.3 min.", "r²SCAN+rVV10 single point, 8 runs (spin-polarised): from 5 s (18 atoms, 24 k-points, light settings) to 32 s (18 atoms, 126 k-points) on 16 vCPUs, summing to 1.8 min.", "r²SCAN+rVV10 relaxation (9 atoms, 36 k-points, spin-polarised, 5 steps): 13 s on 16 vCPUs (Intel Xeon).", "r²SCAN+rVV10 single point with band energies, 2 runs (9 atoms, 252 k-points, spin-polarised): 27 s (bands at 85 k-points) and 27 s (bands at 24 k-points) on 16 vCPUs (Intel Xeon).", "r²SCAN+rVV10 single point with band energies (9 atoms, 30 k-points, bands at 17 k-points, spin-polarised): 23 s on 4 vCPUs (Intel Xeon).", "r²SCAN+rVV10+SOC single point with band energies, 2 runs (9 atoms, 30 k-points): 16 s (bands at 17 k-points) and 23 s (with a search for the band edges over many further k-points) on 16 vCPUs (Intel Xeon).", "Together these used 68 vCPU-minutes."]}}